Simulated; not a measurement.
{"formula": "MnVF6", "space_group": "P-1", "property": "altermagnetism and spin splitting", "method": {"name": "r²SCAN+U (U = 1.7 eV on Mn and 1 eV on V)", "program": "dft", "known_error": "Its classing of a given order agreed with a second analysis for all 137 antiferromagnets in our tests, so it is as sure as the calculated order and structure."}, "notes": ["The remaining notes are on the crystal's structure and ground state.", "The crystal's structure is within 0.1 Å of space group R-3.", "In our tests on five chlorides and bromides, the gap in r²SCAN with a U was up to 1.5 eV too narrow. We have tested no fluoride, whose gap may be several eV too narrow.", "r²SCAN+U can choose the wrong magnetic order, or give one to a crystal that really has none."], "structure": {"cell": {"a": 5.118, "b": 5.134, "c": 5.472, "alpha": 62.54, "beta": 62.11, "gamma": 60.4}, "sites": [["Mn", "1a", 0, 0, 0], ["V", "1h", 0.5, 0.5, 0.5], ["F", "2i", 0.1451, 0.733, 0.7368], ["F", "2i", 0.2704, 0.6183, 0.2642], ["F", "2i", 0.3885, 0.1507, 0.7319]], "relaxed_in": "r²SCAN+U (U = 1.7 eV on Mn and 1 eV on V)", "starting_structure": "a calculated one from the Alexandria database"}, "values": {"is_altermagnet": false, "largest_spin_moment_within_a_sphere_μB": 4.21}, "ground_state": {"method": "r²SCAN+U", "program": "dft", "energy_above_hull_meV_per_atom": 0, "magnetic_order": "antiferromagnetic"}, "notes_on_the_results": {"notes": ["In the calculated order, spins are opposed in half of the Mn–V pairs at 3.75 Å and in none at 3.77 Å. The real crystal's pattern can be another.", "It isn't an altermagnet, since a translation takes one spin's atoms to the other's, which makes the two spins' bands the same at every k-point. None of the orders that were searched is one."]}}